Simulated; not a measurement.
{"formula": "Ge2S3Br2", "space_group": "P-1", "property": "relaxed structure and formation energy", "method": {"name": "r²SCAN+rVV10", "program": "dft", "known_error": "On crystals of molecules or chains in our tests, it missed measured formation enthalpies by 0.07 eV per atom and volumes by 3% on average. Its competing phases and elements may have used any of our builds. Put on one zero, their energies agreed within 0.13 meV per atom in nine of ten, but about one magnetic run in fifty ended in another state."}, "notes": ["A learned potential took the relaxation's first steps, and DFT finished it. No distortion of lower symmetry was looked for, except any that an order of spins or orbitals brings, so the crystal may be unstable against one.", "The hull is built from a list of measured and predicted phases of these elements, in the same method. Most of those were relaxed by a learned potential and then loosely by DFT, which in a few left the potential's cell as it was.", "The cohesive energy is relative to free atoms, and not to free molecules.", "A label such as Ge1 counts that element's sites, in the structure's order.", "In a crystal of molecules, the gap in r²SCAN+rVV10 was typically 35 to 45% narrower than by G₀W₀ in our tests."], "values": {"formation_energy_eV_per_atom": -0.498, "energy_above_hull_meV_per_atom": 0, "cohesive_energy_eV_per_atom": 3.4, "band_gap_eV": 2.8, "gap_is_direct": false, "least_direct_gap_eV": 2.87, "density_g_per_cm3": 3.45, "volume_Å3_per_atom": 27.55, "magnetic_order": "none", "dimensions_of_bonding": 0, "is_polar": false, "nearest_neighbours_Å": {"Ge–S": 2.22, "Ge–Br": 2.28}, "neighbours": {"Ge1, Ge2, Ge3 and Ge4": "3 S at 2.22 to 2.23 Å and 1 Br at 2.28 to 2.29 Å [GeS₃Br tetrahedron, angles 104 to 114°]", "S1, S2, S3, S4, S5 and S6": "2 Ge at 2.22 to 2.23 Å (100° apart)", "Br1, Br2, Br3 and Br4": "1 Ge at 2.28 to 2.29 Å"}, "shortest_distances_of_other_pairs_Å": {"Ge–Ge": 3.4}, "lowest_mixture_of_other_formulas": [{"formula": "GeS2", "space_group": "I-42d", "share_of_atoms": 0.643, "formation_energy_eV_per_atom": -0.399, "structure_is_from": "the Materials Project"}, {"formula": "GeBr4", "space_group": "Pa-3", "share_of_atoms": 0.357, "formation_energy_eV_per_atom": -0.67, "structure_is_from": "the Materials Project"}], "energy_above_that_mixture_meV_per_atom": -2}, "measured": ["Measured: density 3.36 g/cm³ (triclinic, calculated from X-ray cell)."], "structure": {"cell": {"a": 8.632, "b": 9.919, "c": 10.024, "alpha": 86.18, "beta": 64.34, "gamma": 90.13}, "sites": [["Ge", "2i", 0.1511, 0.3055, 0.1535], ["Ge", "2i", 0.1298, 0.7761, 0.4852], ["Ge", "2i", 0.2006, 0.5047, 0.6764], ["Ge", "2i", 0.2482, 0.824, 0.7629], ["S", "2i", 0.02, 0.1698, 0.0631], ["S", "2i", 0.0728, 0.5184, 0.1573], ["S", "2i", 0.1502, 0.2231, 0.3657], ["S", "2i", 0.234, 0.5707, 0.449], ["S", "2i", 0.2856, 0.9194, 0.5438], ["S", "2i", 0.3627, 0.6226, 0.7533], ["Br", "2i", 0.1583, 0.8596, 0.257], ["Br", "2i", 0.301, 0.2907, 0.6597], ["Br", "2i", 0.4013, 0.9646, 0.8381], ["Br", "2i", 0.4336, 0.3131, -0.016]], "relaxed_in": "r²SCAN+rVV10", "before_relaxation": {"source": "a calculated one from the Materials Project", "space_group": "P-1", "cell": {"a": 9.145, "b": 10.183, "c": 10.371, "alpha": 86.16, "beta": 63.95, "gamma": 89.95}, "sites": [["Ge", "2i", 0.135, 0.3025, 0.1671], ["Ge", "2i", 0.1417, 0.773, 0.4841], ["Ge", "2i", 0.198, 0.5089, 0.6771], ["Ge", "2i", 0.2418, 0.8212, 0.7585], ["S", "2i", 0.015, 0.1702, 0.0772], ["S", "2i", 0.0631, 0.5105, 0.1657], ["S", "2i", 0.1246, 0.223, 0.3761], ["S", "2i", 0.2371, 0.5712, 0.4545], ["S", "2i", 0.2865, 0.9117, 0.5429], ["S", "2i", 0.3482, 0.6243, 0.7528], ["Br", "2i", 0.1766, 0.8524, 0.2603], ["Br", "2i", 0.2914, 0.2997, 0.6655], ["Br", "2i", 0.3841, 0.9566, 0.8341], ["Br", "2i", 0.4055, 0.3066, 0.0087]]}}, "notes_on_the_results": {"notes": ["Through its 3 S and 1 Br, each Ge shares corners with 3 Ge (Ge–S–Ge 100°).", "The strongest bonds, judged by their lengths, form separate Ge₄S₆Br₄ groups, and the shortest contact between those is S–Br at 3.70 Å.", "The formation energy is relative to diamond Ge, orthorhombic S₈ and solid Br₂.", "An estimate puts this formula's other structure higher. It rests on a stored DFT result in the DFT code's r²SCAN+D4, shifted by a fit to the scale of the DFT code's r²SCAN+rVV10. Only the shift depends on a structure that a learned potential relaxed.", "No moments survive from a start with parallel spins.", "The band gap is indirect, from a point near k = (0.36, 0.06, 0.28) to Γ. At their nearest, the two edges' k-points lie 0.27 Å⁻¹ apart. The least direct gap lies at Γ. Here k is in the reciprocal axes of the conventional cell."]}, "run_times": {"relaxation_and_ground_state": ["The learned potential PET-MAD, first guess at the structure, which DFT may not use (28 atoms): 21 s on 4 vCPUs (AMD EPYC).", "r²SCAN+rVV10 single point (28 atoms, 18 k-points, spin-polarised): 33 s on 16 vCPUs (Intel Xeon).", "r²SCAN+rVV10 relaxation, 3 runs (28 atoms): from 17 s (18 k-points, 2 steps) to 43 s (18 k-points, 8 steps) on 16 vCPUs (Intel Xeon), summing to 95 s.", "r²SCAN+rVV10 single point with band energies, 2 runs (28 atoms, 18 k-points): 23 s (bands at 30 k-points) and 57 s (bands at 69 k-points) on 16 vCPUs (Intel Xeon).", "Together these used 57 vCPU-minutes."]}}